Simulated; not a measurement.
{"formula": "AgAu2Zn5", "space_group": "I4/mmm", "property": "Bader charges", "method": {"name": "r²SCAN, with Bader's analysis of the density", "program": "our DFT code", "known_error": "In our tests on over 100 crystals, our DFT code's and VASP's mean charges of an element differed by 0.01 e in the median, and by about 0.3 e at most, in perchlorates, where our DFT code's match a calculation with all the electrons."}, "notes": ["Sites are numbered by element in the order of the structure's list, and are given only where an element's atoms differ by 0.05 e or more.", "A Bader charge is not an oxidation state: in a salt it's usually smaller, and in an alloy it also counts how the atoms share the space.", "Our own script averages the atoms' charges, and gives any maximum of the density on a bond between two like atoms of a non-metal or metalloid to those atoms.", "Electrons between the atoms, as in an electride, count as an atom's unless the density has a maximum there.", "The values leave out spin–orbit coupling."], "caution": "The crystal's structure or ground state is in some doubt; see the notes after the results.", "values": {"mean_charges_e": {"Ag": -0.28, "Au": -0.73, "Zn": 0.35}, "charges_of_unlike_sites_e": {"Zn1": 0.16, "Zn2": 0.39}, "mean_basin_volumes_Å3": {"Ag": 17.6, "Au": 20.3, "Zn": 12.8}}, "structure": {"cell": {"a": 4.585, "c": 11.627}, "sites": [["Ag", "2a", 0, 0, 0], ["Au", "4e", 0, 0, 0.2561], ["Zn", "2b", 0, 0, 0.5], ["Zn", "8g", 0, 0.5, 0.124]], "relaxed_in": "r²SCAN", "starting_structure": "a calculated one from the Alexandria database"}, "ground_state": {"method": "r²SCAN", "program": "our DFT code", "energy_above_hull_meV_per_atom": 56, "magnetic_order": "none"}, "notes_on_the_results": {"notes": ["The remaining notes are on the crystal's structure and ground state.", "The crystal's relaxation moved far from the starting structure."]}, "run_times": {"this_property": ["Our DFT code, r²SCAN single point with Bader charges (8 atoms, 800 k-points): 21 s on 4 vCPUs (AMD EPYC)."]}}